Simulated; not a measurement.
{"formula": "Ti9NbZn2", "space_group": "P4/mmm", "property": "plasma frequency and Fermi velocity", "method": {"name": "r²SCAN", "program": "The DFT code and BoltzTraP2 26.3.1", "known_error": "In our tests on 28 metals, its plasma frequencies missed the measured ones by 13% in the median and were mostly too high, most of all in the magnets Fe and FeSn, at 1.7 and 2.6 times the measured."}, "notes": ["BoltzTraP2 interpolated the bands from 351 irreducible k-points. The sums over the Fermi surface are at 300 K, without spin–orbit coupling. The plasma frequency is Drude's, unscreened. All electrons are taken to have one mean free path λ, which isn't calculated. Correlations that make electrons heavier are left out.", "These are the figures of the magnetic order that is given, and can change much with that order.", "The remaining notes are on the crystal's structure and ground state.", "r²SCAN can give a metal moments that are too large, or that the real one lacks, and can choose the wrong order."], "values": {"plasma_frequency_eV": 1.93, "rms_fermi_velocity_1e5_m_per_s": 1.44, "resistivity_times_mean_free_path_1e-16_ohm_m2": 21.0, "lowest_plasma_frequency_eV": 1.47, "highest_plasma_frequency_eV": 2.12, "resistivity_times_mean_free_path_along_best_axis_1e-16_ohm_m2": 17.8, "resistivity_times_mean_free_path_along_worst_axis_1e-16_ohm_m2": 32.4}, "structure": {"cell": {"a": 4.039, "c": 12.275}, "sites": [["Ti", "1a", 0, 0, 0], ["Ti", "2e", 0, 0.5, 0.5], ["Ti", "2g", 0, 0, 0.3401], ["Ti", "4i", 0, 0.5, 0.1713], ["Nb", "1c", 0.5, 0.5, 0], ["Zn", "2h", 0.5, 0.5, 0.3378]], "relaxed_in": "r²SCAN", "starting_structure": "a calculated one from the Alexandria database"}, "ground_state": {"method": "r²SCAN", "program": "dft", "energy_above_hull_meV_per_atom": 54, "magnetic_order": "antiferromagnetic"}, "notes_on_the_results": {"notes": ["The plasma frequency is 2.12 eV in the ab plane and 1.47 along c, with a root mean square of 1.93. On their own k-mesh, these sums have 1.15 states per eV and atom at the Fermi level.", "The resistivity times λ is 17.8 × 10⁻¹⁶ Ω m² in the ab plane and 32.4 along c, with a harmonic mean of 21.0."]}, "run_times": {"this_property": ["r²SCAN single point with band energies, 7 runs (24 atoms, 243 k-points, spin-polarised): from 26 s (bands at 30 k-points) to 3.4 min (bands at 320 k-points) on 16 vCPUs (AMD EPYC), summing to 15 min.", "BoltzTraP2, band interpolation and Boltzmann transport, 4 runs (24 atoms, 36 bands): from 5 s (30 irreducible k-points) to 7 s (351 irreducible k-points) on 4 vCPUs (Intel Xeon), summing to 23 s.", "Together these used 4.2 vCPU-hours."]}}